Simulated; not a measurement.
{"formula": "BaSr8Ca4", "space_group": "I4/m", "property": "orbital make-up of the electronic states", "method": {"name": "r²SCAN, with Löwdin's projections of the states", "program": "our DFT code", "known_error": "In our tests on 61 crystals, our DFT code and VASP agreed within 0.05 eV on a centre and 1 point on a share nine times in ten, but another choice of orbitals often changes a share by 10 to 60% of itself, and typically moves a centre by 0.1 eV, or by 0.3 for an early metal's d and 0.7 for a metal's p."}, "notes": ["Our DFT code projects the states on free atoms' orbitals, made orthogonal by Löwdin's method, and our own script averages over energy, so counts and shares are approximate."], "caution": "The crystal's structure or ground state is in some doubt; see the notes after the results.", "structure": {"cell": {"a": 16.875, "c": 4.804}, "sites": [["Ba", "2a", 0, 0, 0], ["Sr", "8h", 0.0843, 0.3864, 0], ["Sr", "8h", 0.3029, 0.5379, 0], ["Ca", "8h", 0.1596, 0.7707, 0]], "relaxed_in": "r²SCAN", "starting_structure": "a calculated one from the Alexandria database"}, "values": {"filled_shells": null, "shares_at_the_fermi_level_percent": null}, "ground_state": {"method": "r²SCAN", "program": "our DFT code", "energy_above_hull_meV_per_atom": 18, "magnetic_order": "none"}, "notes_on_the_results": {"notes": ["A run for this analysis departs from the ground state's: the energy differs by over 25 meV per atom. So one of the two isn't converged, or they are in different states. For that reason its figures, which follow, don't count as the crystal's values. Filled states per atom, of the shells that this analysis covers, with their centre, and in brackets their mean energies around the 10% and the 90% mark: Ba 5p, 6.0 electrons at −14.60 eV (−14.63 to −14.53). Energies are from the Fermi level, and states are counted down to −17 eV. A shell may have gaps between its marks, and a little weight in a distant band can pull either one far out.", "A run for this analysis departs from the ground state's: the energy differs by over 25 meV per atom. So one of the two isn't converged, or they are in different states. For that reason its figures, which follow, don't count as the crystal's values. States at the Fermi level, per eV and per atom of each element: Ba 5d 0.435, Sr 4d 0.380 and Ca 3d 0.259. So the states there are 8% Ba 5d, 53% Sr 4d, 18% Ca 3d and 21% in other orbitals. The d shells of Ba, Sr and Ca are wide enough to take in part of their neighbours' states, so their shares can be too high. All the states, of both spins, per eV and atom: 0.441 at the Fermi level. Below it they average 0.994 over 0.3 eV and 0.841 over 1.5 eV, and above it 1.930 and 1.697. Averaged over about 0.1 eV, the curve that gives those means has 1.508 at its own Fermi level, so the figures at the Fermi level depend much on how the states are smeared and sampled. Within 1.5 eV of the Fermi level, and averaged over about 0.1 eV, that density is highest (2.01) at +0.20 eV. It is lowest (0.60) at the lower end of that range.", "The remaining notes are on the crystal's structure and ground state.", "The crystal's relaxation moved far from the starting structure.", "No moments are counted, by the atomic spheres and the net moment, but the run that gives the ground state's energy is spin-polarised, which the real crystal may not be. Its spin density's absolute value adds up to 0.44 μB per atom. Other results here may be for a state without spin."]}, "run_times": {"this_property": ["Our DFT code, r²SCAN single point with density of states, 2 runs (13 atoms, 8×8×8 k-mesh, 14×14×14 k-mesh for the density of states, spin-polarised): 34 to 36 min each on 16 vCPUs (AMD EPYC).", "Our DFT code, r²SCAN single point with density of states, 2 runs (13 atoms, 12×12×12 k-mesh, 14×14×14 k-mesh for the density of states, spin-polarised): 3.3 to 3.4 h each on 32 vCPUs (AMD EPYC).", "Together these used 233 vCPU-hours.", "Of these, the runs added for the analysis of the shells (methods run: r²SCAN) used 117 vCPU-hours.", "Of these, the runs added for the analysis of the Fermi level (methods run: r²SCAN) used 116 vCPU-hours.", "A calculation may also rest on runs that weren't added for it."]}}